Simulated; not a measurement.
{"series": "The size of Cu on a site of Al in metals", "what_changes": "the host", "about": "These values are gathered from the members' own records, and the series may have further members that aren't given here. A pair of members is compared in the methods that have both. The methods disagree on it if two put it in opposite orders, each by more than any stated margin, and it's otherwise too close to tell if one is within that margin. Signs are counted likewise. A percentage is null where the mean size is within the margin. Agreement between methods doesn't show that they're right.", "quantities": [{"quantity": "the relaxation volume, in Å³", "methods_and_checks": ["Plane-wave PAW DFT, from supercells' stresses, with each method on its own lattice. On about 4×4×4 k-points the main method (PBEsol, or RPBE in Fe, Co and Ni) missed 63 measured volumes of solutes and vacancies in elemental metals by just over 25% of their mean size on average, with every clear sign right, which narrowly fails a mark that was set beforehand. It was worst in iron and for both vacancies that were checked, whose contractions came out about twice the measured ones. No compound was checked. The series' departures from straight lines depend on the k-mesh, and are unsure."], "members": [{"member": "B2 NiAl", "PBEsol": -2.0, "r²SCAN": -1.9, "RPBE": -1.4}, {"member": "B2 RuAl", "PBEsol": -1.5, "r²SCAN": -1.4, "RPBE": -1.0}, {"member": "L1₂ Al3Sc", "PBEsol": -4.0, "r²SCAN": -3.6, "RPBE": -3.4}, {"member": "θ-phase CuAl2", "PBEsol": -4.6, "r²SCAN": -4.3, "RPBE": -3.8}], "agreement": {"margin": 0.7, "all methods": {"on_each_member's_sign": {"agree": 4, "disagree": 0}, "on_each_pair's_order": {"agree": 4, "disagree": 0, "too_close_to_tell": 2}}, "r²SCAN against PBEsol": {"on_each_member's_sign": {"agree": 4, "disagree": 0}, "on_each_pair's_order": {"agree": 4, "disagree": 0, "too_close_to_tell": 2}, "mean_difference": 0.225, "mean_absolute_difference_as_percent_of_the_mean_size": 7.4, "mean_absolute_difference_in_changes_between_members_as_percent_of_their_mean_size": 9.7}, "RPBE against PBEsol": {"on_each_member's_sign": {"agree": 4, "disagree": 0}, "on_each_pair's_order": {"agree": 4, "disagree": 0, "too_close_to_tell": 2}, "mean_difference": 0.625, "mean_absolute_difference_as_percent_of_the_mean_size": 20.7, "mean_absolute_difference_in_changes_between_members_as_percent_of_their_mean_size": 8.0}}}]}